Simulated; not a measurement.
{"formula": "La3NiInS7", "space_group": "P6_3", "property": "electronic permittivity and Born charges", "method": {"name": "HSE06 perturbation theory, with the ions held, on the structure from r²SCAN, in its magnetic order", "program": "dft", "known_error": "In our tests of HSE06 on 15 magnetic insulators, beside four in which it gave no value or didn't finish, the electronic permittivity was typically 6% from the measured one, and no crystal's mean error was much over 10%, except in two compounds of Eu, whose values were 20 and 51% too high."}, "notes": ["The indices and the reflectance, at normal incidence, hold well below the gap and above the vibrations, and the polarisability is by Clausius and Mossotti's relation. A single permittivity is a mean over directions, and the single index and the reflectance follow from the mean electronic permittivity. The principal indices are listed lowest first, and the birefringence is their spread.", "Tensors have x along a and y in the plane of a and b, and a Born tensor is that of the atom at its site's listed position, with a row for each direction of the field. An element's sites are numbered in the structure's order.", "The structure's stability wasn't tested in HSE06.", "The remaining notes are on the crystal's structure and ground state.", "r²SCAN can choose the wrong magnetic order, or give one to a crystal that really has none."], "caution": "Some of these results are doubtful; see the notes after them.", "structure": {"cell": {"a": 10.111, "c": 6.391}, "sites": [["La", "6c", 0.1541, 0.3734, 0], ["Ni", "2a", 0, 0, 0.3247], ["In", "2b", "1/3", "2/3", 0.4296], ["S", "2b", "1/3", "2/3", 0.806], ["S", "6c", 0.0809, 0.5642, 0.2648], ["S", "6c", 0.0939, 0.2203, 0.5874]], "relaxed_in": "r²SCAN", "starting_structure": "a measured one from the Crystallography Open Database"}, "values": {"electronic_permittivity": 6.31, "refractive_index": 2.51, "principal_refractive_indices": [2.496, 2.496, 2.545], "birefringence": 0.049, "reflectance_below_the_gap": 0.185, "electronic_polarisability_Å3_per_formula_unit": 43.2, "electronic_permittivity_tensor": [[6.23, 0, 0], [0, 6.23, 0], [0, 0, 6.47]], "born_charges_e": [{"site": "La", "mean": 4.23, "tensor": [[3.64, -0.19, 0.26], [-0.09, 5.3, 0.51], [0.19, -0.12, 3.77]]}, {"site": "Ni", "mean": 1.66, "tensor": [[1.22, -0.02, 0], [0.02, 1.22, 0], [0, 0, 2.56]]}, {"site": "In", "mean": 2.79, "tensor": [[2.59, 0.05, 0], [-0.05, 2.59, 0], [0, 0, 3.19]]}, {"site": "S1", "mean": -2.52, "tensor": [[-2.4, -0.01, 0], [0.01, -2.4, 0], [0, 0, -2.77]]}, {"site": "S2", "mean": -2.43, "tensor": [[-2.66, 0.26, 0.28], [0.3, -2.53, -0.1], [0.46, -0.05, -2.1]]}, {"site": "S3", "mean": -2.45, "tensor": [[-2.63, -0.02, 0.11], [-0.16, -2.05, -0.46], [0.06, -0.27, -2.66]]}]}, "ground_state": {"method": "r²SCAN", "program": "dft", "energy_above_hull_meV_per_atom": 8, "magnetic_order": "antiferromagnetic"}, "notes_on_the_results": {"notes": ["The field's k-mesh was a little too coarse. So HSE06's response is corrected by half of the change that PBEsol+U shows from that mesh to a converged one, since HSE06's electronic permittivity changed by about that share in our tests. Uncorrected, the mean electronic permittivity is 6.23.", "The remaining notes are on the crystal's structure and ground state.", "Without a U, the gap in r²SCAN of a compound with moments on an open d shell can be several times too narrow."]}, "run_times": {"this_property": ["HSE06 single point (24 atoms, 12 k-points, spin-polarised): 89 s on 16 vCPUs (AMD EPYC).", "HSE06 DFPT permittivity and Born charges with their ground state (24 atoms, 12 k-points, spin-polarised): 33 min on 32 vCPUs (AMD EPYC).", "PBEsol+U single point (24 atoms, 36 k-points, spin-polarised): 54 s on 4 vCPUs (AMD EPYC).", "PBEsol+U single point (24 atoms, 96 k-points, spin-polarised): 38 s on 16 vCPUs (AMD EPYC).", "PBEsol+U single point with band energies, 2 runs (24 atoms, 96 k-points, spin-polarised): 66 s (bands at 32 k-points) and 68 s (bands at 35 k-points) on 16 vCPUs (AMD EPYC).", "PBEsol+U DFPT permittivity and Born charges with their ground state (24 atoms, 12 k-points, spin-polarised): 3.0 min on 16 vCPUs (AMD EPYC).", "PBEsol+U DFPT permittivity and Born charges with their ground state (24 atoms, 45 k-points, 288-point k-mesh for the field's response in a reduced basis, spin-polarised): 8.4 min on 32 vCPUs (AMD EPYC).", "Together these used 24 vCPU-hours."]}}